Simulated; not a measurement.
{"formula": "NpSn2Cl8", "space_group": "C2/m", "property": "band gap", "method": {"name": "HSE06, without phonons or spin–orbit coupling", "program": "dft", "known_error": "We have no test on such magnets, and in our tests on four magnetic dioxides of actinides HSE06 missed the measured gap by 0.3 eV on average."}, "notes": ["Spin–orbit coupling, which is left out, splits a partly filled f shell, and may change this gap markedly.", "Coordinates of k are in the reciprocal axes of the conventional cell.", "The remaining notes are on the crystal's structure and ground state.", "A partly filled 5f shell has several states in r²SCAN, and a calculation can end in one that is up to 0.1 eV per atom above the lowest, with another gap and another ranking of the magnetic orders.", "The ground state's moments on neptunium are the spins alone, without the orbital moments that spin–orbit coupling brings. The real moments on neptunium, and their order, may be quite different, or they may vanish.", "r²SCAN puts the filled 5f levels of neptunium too high and the empty ones too low, so the real gap may be much wider than r²SCAN's, as it was by 1.5 to 2 eV in our tests of three dioxides.", "r²SCAN+rVV10 can choose the wrong magnetic order, or give one to a crystal that really has none."], "caution": "The crystal's structure or ground state is in some doubt; see the notes after the results.", "values": {"band_gap_eV": 2.62, "gap_type": "direct", "valence_top_at": "zone-boundary point k = (1, 0, −0.5)", "conduction_bottom_at": "zone-boundary point k = (1, 0, −0.5)", "least_direct_gap_eV": 2.62, "band_gap_with_spin_orbit_eV": null}, "structure": {"cell": {"a": 11.882, "b": 8.881, "c": 6.352, "beta": 107.87}, "sites": [["Np", "2a", 0, 0, 0], ["Sn", "4i", 0.3443, 0, 0.5659], ["Cl", "4i", 0.1245, 0, 0.7387], ["Cl", "4i", 0.4239, 0, 0.2182], ["Cl", "8j", 0.1487, 0.2003, 0.2432]], "relaxed_in": "r²SCAN+rVV10", "starting_structure": "a calculated one from the Alexandria database"}, "ground_state": {"method": "r²SCAN+rVV10", "program": "dft", "energy_above_hull_meV_per_atom": 61, "band_gap_eV": 1.47, "band_gap_with_spin_orbit_eV": 1.34, "magnetic_order": "ferromagnetic", "kind_of_order_is_decided_in_this_method": false}, "notes_on_the_results": {"notes": ["Both edges belong to the majority spin.", "HSE06 with spin–orbit coupling isn't set up here for magnets. The change that the coupling makes in r²SCAN+rVV10 would leave a gap of 2.49 eV, but what it does to this partly filled shell there needn't hold in HSE06.", "The remaining notes are on the crystal's structure and ground state.", "The magnetic order is undecided, since the lowest states are too close to rank with confidence.", "The gap depends on the order: in r²SCAN+rVV10 and on the same k-points, another state, with opposed spins and no net moment, has a gap that is 0.06 eV wider."]}, "run_times": {"this_property": ["HSE06 single point with band energies, 2 runs (11 atoms, 30 k-points, bands at 4 k-points, spin-polarised): 5.0 to 8.0 min each on 16 vCPUs (Intel Xeon).", "PBEsol+U single point, 2 runs (11 atoms, 9 k-points, spin-polarised): 5 to 18 s each on 4 vCPUs (Intel Xeon).", "PBEsol+U search for the lowest filling of the orbitals (11 atoms, 9 k-points, spin-polarised, light settings): 26 s on 4 vCPUs (Intel Xeon).", "Together these used 3.5 vCPU-hours."]}}